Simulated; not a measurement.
{"series": "Permittivity and gap: anatase TiO₂ with 2 La for Ti in 8 formula units, made neutral, in the lowest arrangement found, stress-free", "what_changes": "what makes it neutral", "about": "These values are gathered from the members' own records, and the series may have further members that aren't given here. A pair of members is compared in the methods that have both. The methods disagree on it if two put it in opposite orders, each by more than any stated margin, and it's otherwise too close to tell if one is within that margin. Signs are counted likewise. A percentage is null where the mean size is within the margin. Agreement between methods doesn't show that they're right.", "quantities": [{"quantity": "1000 over the mean static permittivity", "methods_and_checks": ["DFT in VASP at 0 K, in small ordered cells, from structures that the learned potential PET-MAD proposed. Each functional has its own relaxations. A ferroelectric cell's permittivity is that of one frozen domain. So a dopant or strain that makes it more polar can lower it here, and yet raise it at room temperature, by bringing the Curie point nearer. No such permittivity has a check against measurements. Of the checks against measurements that bear on such cells, r²SCAN+rVV10 passed 1 and missed 3, as the members' records say. It missed the check of changes with doping and alloying. A doped cell is one arrangement in one shape of cell, either of which can decide the sign of a change."], "members": [{"member": "1 Mo for Ti", "note": "As the cell repeats, its added La and Mo atoms form endless sheets of sites under 4 Å apart. By formal charges, its ions' shifts give a polarisation in µC/cm² of 9.1 in r²SCAN+rVV10, 9.1 in PBEsol and 9.1 in the LDA. Its own record lists a doubt.", "r²SCAN+rVV10": 34.9, "PBEsol": 32.4, "LDA": 34.6}, {"member": "1 O vacancy", "note": "The anatase cell ends in a different form in each functional, so their values are for different structures, in which some distances differ by about 1.0 Å or more, even at one volume. Its own record lists a doubt.", "r²SCAN+rVV10": 36.4, "PBEsol": 49.9, "LDA": 24.6}, {"member": "1 W for Ti", "note": "As the cell repeats, its added La and W atoms form endless sheets of sites under 4 Å apart, with the arrangement that is lowest in r²SCAN+rVV10. By formal charges, its ions' shifts give a polarisation in µC/cm² of 9.6 in r²SCAN+rVV10, 3 in PBEsol and 3.3 in the LDA. The anatase cell ends in another form in r²SCAN+rVV10 than in PBEsol and the LDA, so their values are for different structures, in which some distances differ by about 2.0 Å or more, even at one volume. Its own record lists a doubt.", "r²SCAN+rVV10": 35.7, "PBEsol": 50.9, "LDA": 51.7}, {"member": "2 Cl for O", "note": "Its own record lists a doubt.", "r²SCAN+rVV10": 51.8, "PBEsol": 56.3, "LDA": 57.8}, {"member": "2 F for O", "note": "Its own record lists a doubt.", "r²SCAN+rVV10": 17.4, "PBEsol": 21.2, "LDA": 26.3}, {"member": "2 interstitial H", "note": "Its own record lists a doubt.", "r²SCAN+rVV10": 43.6, "PBEsol": 42.4, "LDA": 44.9}, {"member": "2 interstitial Li", "note": "As the cell repeats, its added La and Li atoms form endless rows of sites under 4 Å apart. Its own record lists a doubt.", "r²SCAN+rVV10": 24.0, "PBEsol": 24.7, "LDA": 25.9}], "agreement": {"margin": 0.6, "all methods": {"on_each_member's_sign": {"agree": 7, "disagree": 0}, "on_each_pair's_order": {"agree": 14, "disagree": 6, "too_close_to_tell": 1}}, "PBEsol against r²SCAN+rVV10": {"on_each_member's_sign": {"agree": 7, "disagree": 0}, "on_each_pair's_order": {"agree": 18, "disagree": 3}, "mean_difference": 4.86, "mean_absolute_difference_as_percent_of_the_mean_size": 17.0, "mean_absolute_difference_in_changes_between_members_as_percent_of_their_mean_size": 60.0}, "LDA against r²SCAN+rVV10": {"on_each_member's_sign": {"agree": 7, "disagree": 0}, "on_each_pair's_order": {"agree": 15, "disagree": 5, "too_close_to_tell": 1}, "mean_difference": 3.14, "mean_absolute_difference_as_percent_of_the_mean_size": 18.9, "mean_absolute_difference_in_changes_between_members_as_percent_of_their_mean_size": 74.0}}}, {"quantity": "the permittivity between fields of ±1 MV/cm along the most polarisable axis", "methods_and_checks": ["DFT in VASP at 0 K, in small ordered cells, from structures that the learned potential PET-MAD proposed. Each functional has its own relaxations. Of the checks against measurements that bear on such cells, r²SCAN+rVV10 passed none and missed 1, as the members' records say. A doped cell is one arrangement in one shape of cell, either of which can decide the sign of a change."], "members": [{"member": "1 Mo for Ti", "note": "As the cell repeats, its added La and Mo atoms form endless sheets of sites under 4 Å apart. Its own record lists a doubt.", "r²SCAN+rVV10": 40.8, "PBEsol": 46.1, "LDA": 37.0}, {"member": "1 O vacancy", "note": "The anatase cell ends in a different form in each functional, so their values are for different structures, in which some distances differ by about 1.0 Å or more, even at one volume. Its own record lists a doubt.", "r²SCAN+rVV10": 31.5, "PBEsol": 27.3, "LDA": 59.8}, {"member": "1 W for Ti", "note": "As the cell repeats, its added La and W atoms form endless sheets of sites under 4 Å apart, with the arrangement that is lowest in r²SCAN+rVV10. The anatase cell ends in another form in r²SCAN+rVV10 than in PBEsol and the LDA, so their values are for different structures, in which some distances differ by about 2.0 Å or more, even at one volume. Its own record lists a doubt.", "r²SCAN+rVV10": 42.3, "PBEsol": 25.7, "LDA": 24.1}, {"member": "2 Cl for O", "note": "Its own record lists a doubt.", "r²SCAN+rVV10": 24.5, "PBEsol": 21.5, "LDA": 20.6}, {"member": "2 F for O", "note": "Its own record lists a doubt.", "r²SCAN+rVV10": 57.2, "PBEsol": 66.5, "LDA": 54.5}, {"member": "2 interstitial H", "note": "Its own record lists a doubt.", "r²SCAN+rVV10": 25.9, "PBEsol": 26.8, "LDA": 25.4}, {"member": "2 interstitial Li", "note": "As the cell repeats, its added La and Li atoms form endless rows of sites under 4 Å apart. Its own record lists a doubt.", "r²SCAN+rVV10": 60.5, "PBEsol": 54.9, "LDA": 53.2}], "agreement": {"margin": 1.6, "all methods": {"on_each_member's_sign": {"agree": 7, "disagree": 0}, "on_each_pair's_order": {"agree": 12, "disagree": 5, "too_close_to_tell": 4}}, "PBEsol against r²SCAN+rVV10": {"on_each_member's_sign": {"agree": 7, "disagree": 0}, "on_each_pair's_order": {"agree": 15, "disagree": 1, "too_close_to_tell": 5}, "mean_difference": -1.99, "mean_absolute_difference_as_percent_of_the_mean_size": 15.9, "mean_absolute_difference_in_changes_between_members_as_percent_of_their_mean_size": 57.7}, "LDA against r²SCAN+rVV10": {"on_each_member's_sign": {"agree": 7, "disagree": 0}, "on_each_pair's_order": {"agree": 13, "disagree": 4, "too_close_to_tell": 4}, "mean_difference": -1.16, "mean_absolute_difference_as_percent_of_the_mean_size": 22.9, "mean_absolute_difference_in_changes_between_members_as_percent_of_their_mean_size": 85.1}}}, {"quantity": "the gap, in eV", "methods_and_checks": ["DFT in VASP at 0 K, in small ordered cells, from structures that the learned potential PET-MAD proposed. Each functional has its own relaxations, but for the hybrids and any G₀W₀, which are on the r²SCAN+rVV10 structures. Of the checks against measurements that bear on such cells, HSE06 passed 1 and missed none, as the members' records say. A doped cell is one arrangement in one shape of cell, either of which can decide the sign of a change."], "members": [{"member": "1 Mo for Ti", "note": "As the cell repeats, its added La and Mo atoms form endless sheets of sites under 4 Å apart. Its own record lists a doubt.", "r²SCAN+rVV10": 2.58, "PBEsol": 2.3, "LDA": 2.24, "HSE06": 3.59, "dielectric-dependent hybrid": 3.81}, {"member": "1 O vacancy", "note": "The anatase cell ends in a different form in each functional, so their values are for different structures, in which some distances differ by about 1.0 Å or more, even at one volume. Its own record lists a doubt.", "r²SCAN+rVV10": 2.65, "PBEsol": 2.57, "LDA": 2.31, "HSE06": 3.81, "dielectric-dependent hybrid": 3.95}, {"member": "1 W for Ti", "note": "As the cell repeats, its added La and W atoms form endless sheets of sites under 4 Å apart, with the arrangement that is lowest in r²SCAN+rVV10. The anatase cell ends in another form in r²SCAN+rVV10 than in PBEsol and the LDA, so their values are for different structures, in which some distances differ by about 2.0 Å or more, even at one volume. Its own record lists a doubt.", "r²SCAN+rVV10": 2.87, "PBEsol": 2.23, "LDA": 2.05, "HSE06": 4.0, "dielectric-dependent hybrid": 4.22}, {"member": "2 Cl for O", "note": "Its own record lists a doubt.", "r²SCAN+rVV10": 3.19, "PBEsol": 2.83, "LDA": 2.78, "HSE06": 4.41, "dielectric-dependent hybrid": 4.64}, {"member": "2 F for O", "note": "Its own record lists a doubt.", "r²SCAN+rVV10": 2.85, "PBEsol": 2.45, "LDA": 2.46, "HSE06": 4.03, "dielectric-dependent hybrid": 4.18}, {"member": "2 interstitial H", "note": "Its own record lists a doubt.", "r²SCAN+rVV10": 3.0, "PBEsol": 2.6, "LDA": 2.54, "HSE06": 4.17, "dielectric-dependent hybrid": 4.39}, {"member": "2 interstitial Li", "note": "As the cell repeats, its added La and Li atoms form endless rows of sites under 4 Å apart. Its own record lists a doubt.", "r²SCAN+rVV10": 2.42, "PBEsol": 2.03, "LDA": 1.96, "HSE06": 3.56, "dielectric-dependent hybrid": 3.66}], "agreement": {"margin": 0.02, "all methods": {"on_each_member's_sign": {"agree": 7, "disagree": 0}, "on_each_pair's_order": {"agree": 17, "disagree": 4}}, "PBEsol against r²SCAN+rVV10": {"on_each_member's_sign": {"agree": 7, "disagree": 0}, "on_each_pair's_order": {"agree": 17, "disagree": 3, "too_close_to_tell": 1}, "mean_difference": -0.364, "mean_absolute_difference_as_percent_of_the_mean_size": 13.0, "mean_absolute_difference_in_changes_between_members_as_percent_of_their_mean_size": 58.2}, "LDA against r²SCAN+rVV10": {"on_each_member's_sign": {"agree": 7, "disagree": 0}, "on_each_pair's_order": {"agree": 18, "disagree": 2, "too_close_to_tell": 1}, "mean_difference": -0.46, "mean_absolute_difference_as_percent_of_the_mean_size": 16.5, "mean_absolute_difference_in_changes_between_members_as_percent_of_their_mean_size": 51.9}, "HSE06 against r²SCAN+rVV10": {"on_each_member's_sign": {"agree": 7, "disagree": 0}, "on_each_pair's_order": {"agree": 20, "disagree": 0, "too_close_to_tell": 1}, "mean_difference": 1.14, "mean_absolute_difference_as_percent_of_the_mean_size": 41.0, "mean_absolute_difference_in_changes_between_members_as_percent_of_their_mean_size": 22.6}, "dielectric-dependent hybrid against r²SCAN+rVV10": {"on_each_member's_sign": {"agree": 7, "disagree": 0}, "on_each_pair's_order": {"agree": 20, "disagree": 0, "too_close_to_tell": 1}, "mean_difference": 1.33, "mean_absolute_difference_as_percent_of_the_mean_size": 47.5, "mean_absolute_difference_in_changes_between_members_as_percent_of_their_mean_size": 30.0}}}]}